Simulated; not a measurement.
{"formula": "Cs2KIrO6", "space_group": "Fm-3m", "property": "lattice thermal conductivity", "of": {"temperature_K": 600}, "method": {"name": "the phonons' Boltzmann equation with three-phonon, four-phonon and isotope scattering, and wave-like tunnelling between branches, on forces from r²SCAN", "program": "The DFT code, phono3py 4.13 and FourPhonon 1.3, with our own scripts for the force constants", "known_error": "In our tests near 300 K, some in PBEsol, crystals that were too anharmonic for this method or had imaginary modes came out at 0.3 to 4 times the measured value."}, "notes": ["The crystal is taken as perfectly ordered, and any mixing of its elements on one kind of site, as in a solid solution, would usually lower the conductivity, and greatly if their masses differ widely.", "Wavevectors q are in the reciprocal axes of the conventional cell.", "The values leave out spin–orbit coupling."], "caution": "Some of these results are doubtful; see the notes after them.", "values": {"conductivity_W_per_m_K": null}, "structure": {"cell": {"a": 8.987}, "sites": [["Cs", "8c", 0.25, 0.25, 0.25], ["K", "4a", 0, 0, 0], ["Ir", "4b", 0.5, 0.5, 0.5], ["O", "24e", 0.2953, 0, 0]], "relaxed_in": "r²SCAN", "starting_structure": "a calculated one from the Alexandria database"}, "ground_state": {"method": "r²SCAN", "program": "dft", "energy_above_hull_meV_per_atom": 49, "magnetic_order": "none"}, "notes_on_the_results": {"notes": ["The conductivity isn't settled, since at 600 K the calculated widths of its phonons are on average 21.9% of their frequencies, counting none as over 100%, and we trust this perturbation theory only up to 8%. Without four-phonon scattering, whose calculated rates are unsure once they are so high, the mean width would be 2.1%. The fitted force constants give no imaginary phonon.", "The solution itself came to 0.87 W/(m K), as a mean over directions. That and the figures below may be far off, and count as no values. In our tests, crystals that were too anharmonic mostly came out at 0.4 to 0.9 times their measured conductivities, but CuI at 4 times. The force constants were fitted to the forces in 52 randomly displaced supercells, with Born charges found by perturbation theory with r²SCAN.", "The heat capacity is 2.14 MJ/(m³ K). In displacements as large as classical thermal motion's, the cubic forces are 25% of the harmonic ones. The strongest bonds set that figure, which says little of a loosely held atom. Over all the modes, most of which carry little heat, the phonons' widths are on average 21.9% of their frequencies, and would be 2.1% without four-phonon scattering. Four-phonon collisions make 32% of the scattering of those that carry the heat.", "Half of the heat is carried by phonons below 36 cm⁻¹, and nine tenths below 81, in a spectrum that reaches 791 and whose widest gap runs from 456 to 616. Half is carried by free paths of over 9.2 nm, in modes that hold 0.73% of the heat capacity. Half is carried by phonons that are faster than 1.8 km/s, and half by those that live longer than 3.8 ps. These medians follow whichever modes still carry the heat, so more scattering can raise them.", "By frequency, in steps of 20 cm⁻¹ from zero, the shares of the heat are 12, 46, 25, 7, 4, 0, 0, 0, 1 and 0%, with 5% above 200. By branch, counted from the lowest at each wavevector, the first 6 carry 23, 26, 33, 2, 1 and 1%, and the other 24 together 14%.", "These are the 8 modes with the largest shares of the heat on this mesh of 729 wavevectors, each with its number of equivalent wavevectors, its frequency, speed and lifetime, and their joint share: branch 3 at q = (1/9, 1/9, 1/9), ×8, 25 cm⁻¹, 3.3 km/s, 9.8 ps, 9.2%; branch 3 at q = (2/9, 0, 0), ×6, 30 cm⁻¹, 3.3 km/s, 11 ps, 6.9%; branch 3 at q = (1/3, 1/9, 1/9), ×24, 45 cm⁻¹, 2.6 km/s, 3.9 ps, 4.9%; branch 1 at q = (1/9, 1/9, 1/9), ×8, 15 cm⁻¹, 2.0 km/s, 13 ps, 4.6%; branch 2 at q = (1/9, 1/9, 1/9), ×8, 15 cm⁻¹, 2.0 km/s, 13 ps, 4.6%; branch 3 at q = (2/9, 2/9, 0), ×12, 39 cm⁻¹, 3.0 km/s, 5.2 ps, 4.4%; branch 2 at q = (2/9, 2/9, 0), ×12, 25 cm⁻¹, 1.9 km/s, 12 ps, 4.3%; branch 2 at q = (1/3, 1/9, 1/9), ×24, 27 cm⁻¹, 1.8 km/s, 5.2 ps, 3.1%. The modes nearest Γ also stand for the longer waves that the mesh misses, so their shares, and those of the lowest frequencies, depend on the mesh. The four-phonon rates are sampled at random, so the lifetime and share of a mode that is scattered mostly that way can be far off.", "It would be 70% higher without four-phonon scattering, the same with one isotope of each element, and the same by relaxation times, which treat every collision as resisting the flow. The rise without four-phonon scattering is more than those collisions' share suggests, partly since it rests on modes with little other scattering, which are sampled coarsely. Tunnelling between modes gives 37% of it, or 0.32 W/(m K), which is left out of the shares of the heat above. Our own correction for the longest sound waves, which phono3py's mesh samples poorly, gives 9% of the conductivity. In grains of 100 nm, whose walls scatter every phonon, it is 0.80 W/(m K), or 92% as much. That includes 0.32 W/(m K) of tunnelling, which was calculated again with the walls' scattering added to the modes' widths. Of the heat in those grains, tunnelling aside, half is carried below 39 cm⁻¹ and nine tenths below 84, and the lowest three branches carry 80%. Tunnelling isn't calculated again for the mean values without four-phonon scattering and with one isotope of each element, but is held at 0.32 W/(m K).", "By the fitted force constants, the lowest optical mode at Γ is 68 cm⁻¹, with 100% of its kinetic energy on Cs; and the lowest mode of the waves that double the cell, at L, is 50 cm⁻¹, moving the atoms mostly across the wavevector, with 67% of its kinetic energy on Cs, 23% on Ir and 10% on O. A mode can be low because its atoms are heavy, so these shares needn't show which atom is held most loosely.", "At 600 K its phonons are strongly damped. Heat then also shifts their frequencies, which is left out, and can change the value by a third or more.", "A separate calculation of its harmonic spectrum, by frozen waves, found no imaginary mode at its own wavevectors.", "The remaining notes are on the crystal's structure and ground state.", "Another structure of this formula, one from our own calculations in space group Cm, lies 35 meV per atom below the crystal.", "In our tests on compounds of Rh, Ir, Pd, Pt or Au with oxygen or a halogen, so narrow a gap in r²SCAN was typically 45 to 65% narrower than HSE06's, which may itself be too wide."]}, "run_times": {"this_property": ["Drawing of randomly displaced supercells: 1 s on 4 vCPUs (AMD EPYC).", "r²SCAN single point, 42 runs: from 5 s (50 atoms, 6 k-points) to 29 s (50 atoms, 9 k-points) on 16 vCPUs, summing to 7.4 min.", "r²SCAN single point, 14 runs: from 7 s (30 atoms, 12 k-points) to 14 s (40 atoms, 9 k-points) on 4 vCPUs (AMD EPYC), summing to 2.5 min.", "r²SCAN DFPT permittivity and Born charges with their ground state (10 atoms, 6×6×6 k-mesh, further k-points of its own for the field's response): 10 s on 16 vCPUs (Intel Xeon).", "phono3py and FourPhonon, phonon Boltzmann transport with three-phonon scattering and randomly sampled four-phonon processes, after a fit of force constants to given forces (10 atoms, 729 three-phonon q-points): 54 s on 16 vCPUs (AMD EPYC).", "Together these used 2.4 vCPU-hours."]}}